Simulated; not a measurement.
{"material": "amorphous Ho₀.₆Ge₀.₄O₁.₇ on 4H-SiC", "family": "amorphous insulators on GaN and silicon carbide", "design": {"channel": "4H-SiC", "host": "Ho", "guest": "Ge", "share": 0.4, "nitrogen": 0}, "what": "one periodic stack of amorphous Ho₀.₆Ge₀.₄O₁.₇ and 4H-SiC(0001), with two interfaces", "formula": "Ho22C120Ge15H24O75Si120", "method": "Quenched from the melt with the learned potential PET-MAD, and partly relaxed in r²SCAN (our DFT code) with the channel's inner planes held. The barriers use this stack's line-up, HSE06 edges for the channel, and dielectric-dependent PBE0 edges for the vibrating glass. The channel is two mirrored halves, whose backs are capped with hydrogen and face each other across a gap.", "check_against_measurements": {"summary": "Barriers for holes were compared with 18 photoemission values from three groups, mostly of simple oxides on GaN. A change of insulator within one group's values was 0.63 eV off, against 1.03 eV for predicting no change, but among the metal oxides alone it was hardly better than predicting no change. Barriers for electrons failed the same check (1.6 eV off, no better than no change), and oxynitrides, the interface's own dipole and the other properties are unchecked.", "properties": {"barrier for holes": {"bar": "missed, with an error in a change of 0.63 eV, where 0.5 was allowed and predicting no change gives 1.03", "least_change_taken_as_resolved": "0.65 eV"}}, "failed": {"barrier for electrons": "an error in a change of 1.63 eV, against a bar of 0.50 and 1.60 for predicting no change"}}, "known_limit": "Against 12 measured cases on GaN and SiC, ten of this method's conduction edges were within about 0.8 eV, as often high as low. MgO's was about 3 eV too low, and that of an oxide of Al and Ti 1.5 eV too high. So a change in the barrier for electrons between insulators was no better than predicting none. Where our DFT code holds a lanthanide's 4f shell in the core, it uses pslibrary's PAW files with an added f projector. That projector was set by agreement with VASP, so a repeat in VASP isn't wholly independent.", "caveats": ["The learned potential treated Ho as Y. DFT has Ho with its 4f shell in the core, so the edges leave out any 4f levels.", "By our own rule, a cell is partly crystallised if its cations' strongest Bragg peak is over half a perfect crystal's. Glassy ones have 0.15 to 0.4 of it, and some lie between.", "The hybrid's gaps of these glasses can miss those of real films by about 2 eV either way. Silica's is 9.9 eV against a measured 8.9 (Afanas'ev and Stesmans, 2000), and MgO's barriers on GaN are 2.3 eV for holes and 0.1 for electrons, against a measured 1.2 and 2.8 (Supardan and colleagues, 2019)."], "quench_ps": 13.8, "partly_crystallised": false, "strongest_bragg_peak_of_the_cations": 0.211, "barriers_ev": {"electrons": 0.329, "holes": 2.186}, "r2scan_gap_at_one_k_point_ev": 2.652, "largest_force_left_ev_angstrom": 0.125, "structure_from_learned_potential": {"lattice_angstrom": [[9.228, 5.328, 0.0], [-9.228, 5.328, 0.0], [0.0, 0.0, 45.729]], "sites_fractional": [["Si", 0.9954, 0.4991, 0.5984], ["Si", 0.1637, 0.8329, 0.5982], ["Si", 0.0015, 0.0096, 0.5966], ["Si", 0.1675, 0.3388, 0.5994], ["Si", 0.335, 0.6704, 0.6004], ["Si", 0.3285, 0.1626, 0.5986], ["Si", 0.4999, 0.4972, 0.601], ["Si", 0.6641, 0.8371, 0.6001], ["Si", 0.4961, 0.9986, 0.5998], ["Si", 0.6653, 0.3351, 0.5974], ["Si", 0.8384, 0.6821, 0.6015], ["Si", 0.8325, 0.1691, 0.599], ["C", 0.1644, 0.6646, 0.5857], ["C", 0.3321, 0.9992, 0.5849], ["C", 0.1682, 0.1732, 0.5846], ["C", 0.3367, 0.503, 0.5866], ["C", 0.499, 0.8354, 0.5854], ["C", 0.4979, 0.3323, 0.5857], ["C", 0.6659, 0.668, 0.5877], ["C", 0.831, 0.003, 0.5851], ["C", 0.6653, 0.1678, 0.5857], ["C", 0.8321, 0.5078, 0.5866], ["C", 0.9997, 0.8397, 0.5849], ["C", 0.9986, 0.3344, 0.5853], ["Si", 0.1666, 0.666, 0.5444], ["Si", 0.3333, 0.9997, 0.5441], ["Si", 0.1671, 0.168, 0.5438], ["Si", 0.3344, 0.5008, 0.5448], ["Si", 0.4995, 0.8335, 0.5444], ["Si", 0.4994, 0.3332, 0.5442], ["Si", 0.6664, 0.6666, 0.5452], ["Si", 0.8324, 0.0006, 0.544], ["Si", 0.6661, 0.1663, 0.5442], ["Si", 0.8333, 0.5023, 0.5444], ["Si", 0.9994, 0.8339, 0.5439], ["Si", 0.9999, 0.3333, 0.5441], ["C", 0.1667, 0.5, 0.5306], ["C", 0.3333, 0.8333, 0.5306], ["C", 0.1667, 1.0, 0.5306], ["C", 0.3333, 0.3333, 0.5306], ["C", 0.5, 0.6667, 0.5306], ["C", 0.5, 0.1667, 0.5306], ["C", 0.6667, 0.5, 0.5306], ["C", 0.8333, 0.8333, 0.5306], ["C", 0.6667, 1.0, 0.5306], ["C", 0.8333, 0.3333, 0.5306], ["C", 0.0, 0.6667, 0.5306], ["C", 0.0, 0.1667, 0.5306], ["Si", 0.1667, 0.5, 0.4892], ["Si", 0.3333, 0.8333, 0.4892], ["Si", 0.1667, 1.0, 0.4892], ["Si", 0.3333, 0.3333, 0.4892], ["Si", 0.5, 0.6667, 0.4892], ["Si", 0.5, 0.1667, 0.4892], ["Si", 0.6667, 0.5, 0.4892], ["Si", 0.8333, 0.8333, 0.4892], ["Si", 0.6667, 1.0, 0.4892], ["Si", 0.8333, 0.3333, 0.4892], ["Si", 0.0, 0.6667, 0.4892], ["Si", 0.0, 0.1667, 0.4892], ["C", 0.1667, 0.6667, 0.4754], ["C", 0.3333, 0.0, 0.4754], ["C", 0.1667, 0.1667, 0.4754], ["C", 0.3333, 0.5, 0.4754], ["C", 0.5, 0.8333, 0.4754], ["C", 0.5, 0.3333, 0.4754], ["C", 0.6667, 0.6667, 0.4754], ["C", 0.8333, 0.0, 0.4754], ["C", 0.6667, 0.1667, 0.4754], ["C", 0.8333, 0.5, 0.4754], ["C", 0.0, 0.8333, 0.4754], ["C", 0.0, 0.3333, 0.4754], ["Si", 0.1667, 0.6667, 0.4341], ["Si", 0.3333, 0.0, 0.4341], ["Si", 0.1667, 0.1667, 0.4341], ["Si", 0.3333, 0.5, 0.4341], ["Si", 0.5, 0.8333, 0.4341], ["Si", 0.5, 0.3333, 0.4341], ["Si", 0.6667, 0.6667, 0.4341], ["Si", 0.8333, 0.0, 0.4341], ["Si", 0.6667, 0.1667, 0.4341], ["Si", 0.8333, 0.5, 0.4341], ["Si", 0.0, 0.8333, 0.4341], ["Si", 0.0, 0.3333, 0.4341], ["C", 1.0, 0.5, 0.4204], ["C", 0.1667, 0.8333, 0.4204], ["C", 0.0, 0.0, 0.4204], ["C", 0.1667, 0.3333, 0.4204], ["C", 0.3333, 0.6667, 0.4204], ["C", 0.3333, 0.1667, 0.4204], ["C", 0.5, 0.5, 0.4204], ["C", 0.6667, 0.8333, 0.4204], ["C", 0.5, 1.0, 0.4204], ["C", 0.6667, 0.3333, 0.4204], ["C", 0.8333, 0.6667, 0.4204], ["C", 0.8333, 0.1667, 0.4204], ["Si", 1.0, 0.5, 0.379], ["Si", 0.1667, 0.8333, 0.379], ["Si", 0.0, 0.0, 0.379], ["Si", 0.1667, 0.3333, 0.379], ["Si", 0.3333, 0.6667, 0.379], ["Si", 0.3333, 0.1667, 0.379], ["Si", 0.5, 0.5, 0.379], ["Si", 0.6667, 0.8333, 0.379], ["Si", 0.5, 1.0, 0.379], ["Si", 0.6667, 0.3333, 0.379], ["Si", 0.8333, 0.6667, 0.379], ["Si", 0.8333, 0.1667, 0.379], ["C", 0.1667, 0.6667, 0.3652], ["C", 0.3333, 0.0, 0.3652], ["C", 0.1667, 0.1667, 0.3652], ["C", 0.3333, 0.5, 0.3652], ["C", 0.5, 0.8333, 0.3652], ["C", 0.5, 0.3333, 0.3652], ["C", 0.6667, 0.6667, 0.3652], ["C", 0.8333, 0.0, 0.3652], ["C", 0.6667, 0.1667, 0.3652], ["C", 0.8333, 0.5, 0.3652], ["C", 0.0, 0.8333, 0.3652], ["C", 0.0, 0.3333, 0.3652], ["H", 0.1667, 0.6667, 0.3418], ["H", 0.3333, 0.0, 0.3418], ["H", 0.1667, 0.1667, 0.3418], ["H", 0.3333, 0.5, 0.3418], ["H", 0.5, 0.8333, 0.3418], ["H", 0.5, 0.3333, 0.3418], ["H", 0.6667, 0.6667, 0.3418], ["H", 0.8333, 0.0, 0.3418], ["H", 0.6667, 0.1667, 0.3418], ["H", 0.8333, 0.5, 0.3418], ["H", 0.0, 0.8333, 0.3418], ["H", 0.0, 0.3333, 0.3418], ["Si", 0.0038, 0.5063, 0.9992], ["Si", 0.1676, 0.8383, 0.0006], ["Si", 0.9989, 0.9997, 0.9993], ["Si", 0.1714, 0.3359, 0.9995], ["Si", 0.3332, 0.6628, 0.9998], ["Si", 0.3362, 0.1672, 0.9995], ["Si", 0.5019, 0.5012, 0.0002], ["Si", 0.6678, 0.8333, 0.0015], ["Si", 0.5026, 0.9986, 0.0021], ["Si", 0.6694, 0.3308, 0.9987], ["Si", 0.8282, 0.6631, 0.9985], ["Si", 0.8362, 0.167, 0.0012], ["C", 0.1703, 0.6699, 0.0136], ["C", 0.3374, 0.003, 0.0142], ["C", 0.1685, 0.1672, 0.0131], ["C", 0.3352, 0.4997, 0.0141], ["C", 0.4993, 0.8302, 0.0141], ["C", 0.5031, 0.3341, 0.0128], ["C", 0.6668, 0.667, 0.0138], ["C", 0.8335, 0.9997, 0.0146], ["C", 0.6688, 0.1666, 0.0144], ["C", 0.8333, 0.4995, 0.0129], ["C", 0.996, 0.831, 0.0131], ["C", 0.0033, 0.3362, 0.0126], ["Si", 0.1672, 0.6671, 0.0548], ["Si", 0.334, 0.0008, 0.0553], ["Si", 0.1671, 0.1668, 0.0546], ["Si", 0.3335, 0.4998, 0.0552], ["Si", 0.4994, 0.8324, 0.0554], ["Si", 0.5006, 0.3334, 0.0546], ["Si", 0.6671, 0.6668, 0.0552], ["Si", 0.8335, 0.9998, 0.0554], ["Si", 0.6671, 0.1671, 0.0554], ["Si", 0.8333, 0.5001, 0.0545], ["Si", 0.9986, 0.8324, 0.0545], ["Si", 0.0007, 0.334, 0.0546], ["C", 0.1667, 0.5, 0.0687], ["C", 0.3333, 0.8333, 0.0687], ["C", 0.1667, 1.0, 0.0687], ["C", 0.3333, 0.3333, 0.0687], ["C", 0.5, 0.6667, 0.0687], ["C", 0.5, 0.1667, 0.0687], ["C", 0.6667, 0.5, 0.0687], ["C", 0.8333, 0.8333, 0.0687], ["C", 0.6667, 1.0, 0.0687], ["C", 0.8333, 0.3333, 0.0687], ["C", 0.0, 0.6667, 0.0687], ["C", 0.0, 0.1667, 0.0687], ["Si", 0.1667, 0.5, 0.1101], ["Si", 0.3333, 0.8333, 0.1101], ["Si", 0.1667, 1.0, 0.1101], ["Si", 0.3333, 0.3333, 0.1101], ["Si", 0.5, 0.6667, 0.1101], ["Si", 0.5, 0.1667, 0.1101], ["Si", 0.6667, 0.5, 0.1101], ["Si", 0.8333, 0.8333, 0.1101], ["Si", 0.6667, 1.0, 0.1101], ["Si", 0.8333, 0.3333, 0.1101], ["Si", 0.0, 0.6667, 0.1101], ["Si", 0.0, 0.1667, 0.1101], ["C", 0.1667, 0.6667, 0.1239], ["C", 0.3333, 0.0, 0.1239], ["C", 0.1667, 0.1667, 0.1239], ["C", 0.3333, 0.5, 0.1239], ["C", 0.5, 0.8333, 0.1239], ["C", 0.5, 0.3333, 0.1239], ["C", 0.6667, 0.6667, 0.1239], ["C", 0.8333, 0.0, 0.1239], ["C", 0.6667, 0.1667, 0.1239], ["C", 0.8333, 0.5, 0.1239], ["C", 0.0, 0.8333, 0.1239], ["C", 0.0, 0.3333, 0.1239], ["Si", 0.1667, 0.6667, 0.1652], ["Si", 0.3333, 0.0, 0.1652], ["Si", 0.1667, 0.1667, 0.1652], ["Si", 0.3333, 0.5, 0.1652], ["Si", 0.5, 0.8333, 0.1652], ["Si", 0.5, 0.3333, 0.1652], ["Si", 0.6667, 0.6667, 0.1652], ["Si", 0.8333, 0.0, 0.1652], ["Si", 0.6667, 0.1667, 0.1652], ["Si", 0.8333, 0.5, 0.1652], ["Si", 0.0, 0.8333, 0.1652], ["Si", 0.0, 0.3333, 0.1652], ["C", 1.0, 0.5, 0.1788], ["C", 0.1667, 0.8333, 0.1788], ["C", 0.0, 0.0, 0.1788], ["C", 0.1667, 0.3333, 0.1788], ["C", 0.3333, 0.6667, 0.1788], ["C", 0.3333, 0.1667, 0.1788], ["C", 0.5, 0.5, 0.1788], ["C", 0.6667, 0.8333, 0.1788], ["C", 0.5, 1.0, 0.1788], ["C", 0.6667, 0.3333, 0.1788], ["C", 0.8333, 0.6667, 0.1788], ["C", 0.8333, 0.1667, 0.1788], ["Si", 1.0, 0.5, 0.2202], ["Si", 0.1667, 0.8333, 0.2202], ["Si", 0.0, 0.0, 0.2202], ["Si", 0.1667, 0.3333, 0.2202], ["Si", 0.3333, 0.6667, 0.2202], ["Si", 0.3333, 0.1667, 0.2202], ["Si", 0.5, 0.5, 0.2202], ["Si", 0.6667, 0.8333, 0.2202], ["Si", 0.5, 1.0, 0.2202], ["Si", 0.6667, 0.3333, 0.2202], ["Si", 0.8333, 0.6667, 0.2202], ["Si", 0.8333, 0.1667, 0.2202], ["C", 0.1667, 0.6667, 0.234], ["C", 0.3333, 0.0, 0.234], ["C", 0.1667, 0.1667, 0.234], ["C", 0.3333, 0.5, 0.234], ["C", 0.5, 0.8333, 0.234], ["C", 0.5, 0.3333, 0.234], ["C", 0.6667, 0.6667, 0.234], ["C", 0.8333, 0.0, 0.234], ["C", 0.6667, 0.1667, 0.234], ["C", 0.8333, 0.5, 0.234], ["C", 0.0, 0.8333, 0.234], ["C", 0.0, 0.3333, 0.234], ["H", 0.1667, 0.6667, 0.2574], ["H", 0.3333, 0.0, 0.2574], ["H", 0.1667, 0.1667, 0.2574], ["H", 0.3333, 0.5, 0.2574], ["H", 0.5, 0.8333, 0.2574], ["H", 0.5, 0.3333, 0.2574], ["H", 0.6667, 0.6667, 0.2574], ["H", 0.8333, 0.0, 0.2574], ["H", 0.6667, 0.1667, 0.2574], ["H", 0.8333, 0.5, 0.2574], ["H", 0.0, 0.8333, 0.2574], ["H", 0.0, 0.3333, 0.2574], ["O", 0.189, 0.5382, 0.9152], ["O", 0.5784, 0.6437, 0.8533], ["O", 0.8259, 0.1761, 0.6358], ["Ho", 0.4902, 0.1449, 0.9326], ["O", 0.9779, 0.323, 0.7808], ["O", 0.5688, 0.4748, 0.7948], ["O", 0.6712, 0.3161, 0.9629], ["Ho", 0.1671, 0.5324, 0.6651], ["O", 0.9726, 0.476, 0.6346], ["O", 0.8557, 0.9865, 0.8522], ["O", 0.7801, 0.7812, 0.914], ["O", 0.7319, 0.4617, 0.7448], ["Ho", 0.8061, 0.0829, 0.7746], ["O", 0.6674, 0.0468, 0.9147], ["O", 0.1775, 0.8613, 0.9661], ["O", 0.0438, 0.5596, 0.7395], ["O", 0.855, 0.7189, 0.6386], ["O", 0.3345, 0.6721, 0.6356], ["O", 0.5364, 0.5826, 0.7423], ["Ho", 0.346, 0.8701, 0.7999], ["O", 0.9961, 0.0094, 0.9644], ["Ho", 0.848, 0.4713, 0.9311], ["Ge", 0.4306, 0.668, 0.8466], ["O", 0.6704, 0.8518, 0.635], ["O", 0.4311, 0.2483, 0.6832], ["Ho", 0.9151, 0.6008, 0.7061], ["Ge", 0.5754, 0.7493, 0.7582], ["O", 0.3599, 0.9307, 0.9108], ["O", 0.2442, 0.3157, 0.7876], ["Ge", 0.0916, 0.4496, 0.882], ["Ge", 0.5652, 0.4432, 0.7562], ["O", 0.8335, 0.9243, 0.683], ["Ho", 0.3881, 0.0067, 0.8669], ["O", 0.4871, 0.6117, 0.9176], ["Ge", 0.9432, 0.8887, 0.6574], ["O", 0.0112, 0.5258, 0.964], ["Ho", 0.635, 0.9701, 0.6684], ["O", 0.38, 0.5771, 0.8107], ["Ge", 0.68, 0.999, 0.9497], ["O", 0.6969, 0.8892, 0.7327], ["O", 0.9123, 0.784, 0.727], ["Ho", 0.0927, 0.0987, 0.8478], ["Ho", 0.1306, 0.4377, 0.8157], ["O", 0.5193, 0.9945, 0.9657], ["Ho", 0.2084, 0.2223, 0.6678], ["O", 0.6299, 0.1407, 0.8539], ["Ho", 0.3001, 0.9574, 0.6648], ["O", 0.1902, 0.8709, 0.8398], ["O", 0.7748, 0.1924, 0.7375], ["Ho", 0.0097, 0.3368, 0.7291], ["O", 0.2523, 0.9281, 0.7618], ["O", 0.8275, 0.1535, 0.9652], ["O", 0.7365, 0.3396, 0.8067], ["Ge", 0.6028, 0.1727, 0.8167], ["O", 0.1665, 0.3465, 0.6351], ["O", 0.9166, 0.3498, 0.9], ["O", 0.1898, 0.347, 0.9634], ["Ho", 0.2677, 0.785, 0.7309], ["Ge", 0.0394, 0.695, 0.8365], ["Ge", 0.9396, 0.8028, 0.898], ["O", 0.6838, 0.1904, 0.6789], ["O", 0.4194, 0.7634, 0.7602], ["Ge", 0.3137, 0.4984, 0.9374], ["O", 0.1778, 0.3731, 0.6959], ["O", 0.9934, 0.0847, 0.7393], ["O", 0.6515, 0.4817, 0.9148], ["O", 0.2769, 0.5248, 0.8633], ["Ho", 0.7886, 0.784, 0.8271], ["O", 0.5014, 0.5129, 0.9642], ["Ho", 0.4614, 0.4236, 0.8843], ["O", 0.49, 0.9932, 0.6357], ["Ho", 0.5855, 0.1976, 0.7203], ["O", 0.709, 0.4764, 0.6838], ["O", 0.1316, 0.6406, 0.8045], ["O", 0.0063, 0.0324, 0.6326], ["Ho", 0.1612, 0.1362, 0.9344], ["Ge", 0.5647, 0.3828, 0.6608], ["O", 0.9051, 0.6692, 0.8099], ["O", 0.6923, 0.8238, 0.7879], ["O", 0.3418, 0.1665, 0.9633], ["Ge", 0.3964, 0.4136, 0.8096], ["O", 0.0414, 0.2875, 0.8575], ["Ge", 0.8721, 0.918, 0.7214], ["O", 0.0016, 0.6934, 0.9138], ["O", 0.0389, 0.5447, 0.8555], ["O", 0.3193, 0.1526, 0.6339], ["O", 0.4358, 0.8309, 0.8436], ["O", 0.2728, 0.3465, 0.9127], ["Ho", 0.188, 0.0949, 0.7692], ["O", 0.1592, 0.7201, 0.6886], ["O", 0.3449, 0.3162, 0.8421], ["O", 0.7958, 0.6411, 0.9627], ["Ho", 0.8046, 0.1338, 0.8754], ["O", 0.6705, 0.3365, 0.6346], ["O", 0.4133, 0.1002, 0.8174], ["Ho", 0.8993, 0.5026, 0.78], ["O", 0.6016, 0.0384, 0.7934], ["O", 0.4474, 0.9625, 0.7024], ["Ge", 0.8222, 0.3215, 0.6565], ["O", 0.1022, 0.9762, 0.6797], ["O", 0.9171, 0.7402, 0.8614], ["Ge", 0.6506, 0.6254, 0.9359], ["O", 0.3295, 0.6489, 0.9634], ["O", 0.9396, 0.4096, 0.687], ["O", 0.6663, 0.8388, 0.9645], ["O", 0.0692, 0.9915, 0.8951], ["O", 0.1506, 0.8262, 0.6329], ["O", 0.4387, 0.2625, 0.7485], ["Ho", 0.2113, 0.7423, 0.9341], ["O", 0.0332, 0.0181, 0.8044], ["O", 0.4164, 0.1978, 0.8932], ["O", 0.5003, 0.4729, 0.6377]]}, "structure_after_r2scan": {"lattice_angstrom": [[9.228, 5.328, 0.0], [-9.228, 5.328, 0.0], [0.0, 0.0, 45.729]], "sites_fractional": [["Si", 0.995, 0.4976, 0.5986], ["Si", 0.1625, 0.8306, 0.5982], ["Si", 0.0009, 0.0082, 0.597], ["Si", 0.1672, 0.3369, 0.5995], ["Si", 0.3336, 0.6685, 0.6007], ["Si", 0.3281, 0.1604, 0.5989], ["Si", 0.4996, 0.4962, 0.6011], ["Si", 0.6636, 0.8356, 0.6001], ["Si", 0.4949, 0.9969, 0.5998], ["Si", 0.6649, 0.3343, 0.5976], ["Si", 0.8379, 0.6812, 0.6015], ["Si", 0.8315, 0.1672, 0.5991], ["C", 0.1636, 0.6632, 0.5857], ["C", 0.3311, 0.9974, 0.5849], ["C", 0.1679, 0.1716, 0.5849], ["C", 0.3362, 0.5019, 0.5867], ["C", 0.4981, 0.8337, 0.5856], ["C", 0.4973, 0.3309, 0.586], ["C", 0.6653, 0.6669, 0.5877], ["C", 0.8308, 0.0017, 0.5853], ["C", 0.6646, 0.1668, 0.586], ["C", 0.8319, 0.5066, 0.5868], ["C", 0.9995, 0.8388, 0.585], ["C", 0.9982, 0.3329, 0.5855], ["Si", 0.1664, 0.6656, 0.5444], ["Si", 0.3331, 0.9993, 0.5441], ["Si", 0.1671, 0.1678, 0.5439], ["Si", 0.3344, 0.5006, 0.5449], ["Si", 0.4993, 0.8331, 0.5446], ["Si", 0.4992, 0.3328, 0.5443], ["Si", 0.6663, 0.6664, 0.5452], ["Si", 0.8325, 0.0004, 0.5441], ["Si", 0.6659, 0.166, 0.5443], ["Si", 0.8333, 0.5023, 0.5446], ["Si", 0.9994, 0.8339, 0.544], ["Si", 0.9999, 0.3329, 0.5442], ["C", 0.1667, 0.5, 0.5306], ["C", 0.3333, 0.8333, 0.5306], ["C", 0.1667, 1.0, 0.5306], ["C", 0.3333, 0.3333, 0.5306], ["C", 0.5, 0.6667, 0.5306], ["C", 0.5, 0.1667, 0.5306], ["C", 0.6667, 0.5, 0.5306], ["C", 0.8333, 0.8333, 0.5306], ["C", 0.6667, 1.0, 0.5306], ["C", 0.8333, 0.3333, 0.5306], ["C", 0.0, 0.6667, 0.5306], ["C", 0.0, 0.1667, 0.5306], ["Si", 0.1667, 0.5, 0.4892], ["Si", 0.3333, 0.8333, 0.4892], ["Si", 0.1667, 1.0, 0.4892], ["Si", 0.3333, 0.3333, 0.4892], ["Si", 0.5, 0.6667, 0.4892], ["Si", 0.5, 0.1667, 0.4892], ["Si", 0.6667, 0.5, 0.4892], ["Si", 0.8333, 0.8333, 0.4892], ["Si", 0.6667, 1.0, 0.4892], ["Si", 0.8333, 0.3333, 0.4892], ["Si", 0.0, 0.6667, 0.4892], ["Si", 0.0, 0.1667, 0.4892], ["C", 0.1667, 0.6667, 0.4754], ["C", 0.3333, 0.0, 0.4754], ["C", 0.1667, 0.1667, 0.4754], ["C", 0.3333, 0.5, 0.4754], ["C", 0.5, 0.8333, 0.4754], ["C", 0.5, 0.3333, 0.4754], ["C", 0.6667, 0.6667, 0.4754], ["C", 0.8333, 0.0, 0.4754], ["C", 0.6667, 0.1667, 0.4754], ["C", 0.8333, 0.5, 0.4754], ["C", 0.0, 0.8333, 0.4754], ["C", 0.0, 0.3333, 0.4754], ["Si", 0.1667, 0.6667, 0.4341], ["Si", 0.3333, 0.0, 0.4341], ["Si", 0.1667, 0.1667, 0.4341], ["Si", 0.3333, 0.5, 0.4341], ["Si", 0.5, 0.8333, 0.4341], ["Si", 0.5, 0.3333, 0.4341], ["Si", 0.6667, 0.6667, 0.4341], ["Si", 0.8333, 0.0, 0.4341], ["Si", 0.6667, 0.1667, 0.4341], ["Si", 0.8333, 0.5, 0.4341], ["Si", 0.0, 0.8333, 0.4341], ["Si", 0.0, 0.3333, 0.4341], ["C", 1.0, 0.5, 0.4204], ["C", 0.1667, 0.8333, 0.4204], ["C", 0.0, 0.0, 0.4204], ["C", 0.1667, 0.3333, 0.4204], ["C", 0.3333, 0.6667, 0.4204], ["C", 0.3333, 0.1667, 0.4204], ["C", 0.5, 0.5, 0.4204], ["C", 0.6667, 0.8333, 0.4204], ["C", 0.5, 1.0, 0.4204], ["C", 0.6667, 0.3333, 0.4204], ["C", 0.8333, 0.6667, 0.4204], ["C", 0.8333, 0.1667, 0.4204], ["Si", 1.0, 0.5, 0.379], ["Si", 0.1667, 0.8333, 0.379], ["Si", 0.0, 0.0, 0.379], ["Si", 0.1667, 0.3333, 0.379], ["Si", 0.3333, 0.6667, 0.379], ["Si", 0.3333, 0.1667, 0.379], ["Si", 0.5, 0.5, 0.379], ["Si", 0.6667, 0.8333, 0.379], ["Si", 0.5, 1.0, 0.379], ["Si", 0.6667, 0.3333, 0.379], ["Si", 0.8333, 0.6667, 0.379], ["Si", 0.8333, 0.1667, 0.379], ["C", 0.1667, 0.6667, 0.3652], ["C", 0.3333, 0.0, 0.3652], ["C", 0.1667, 0.1667, 0.3652], ["C", 0.3333, 0.5, 0.3652], ["C", 0.5, 0.8333, 0.3652], ["C", 0.5, 0.3333, 0.3652], ["C", 0.6667, 0.6667, 0.3652], ["C", 0.8333, 0.0, 0.3652], ["C", 0.6667, 0.1667, 0.3652], ["C", 0.8333, 0.5, 0.3652], ["C", 0.0, 0.8333, 0.3652], ["C", 0.0, 0.3333, 0.3652], ["H", 0.1667, 0.6667, 0.3418], ["H", 0.3333, 0.0, 0.3418], ["H", 0.1667, 0.1667, 0.3418], ["H", 0.3333, 0.5, 0.3418], ["H", 0.5, 0.8333, 0.3418], ["H", 0.5, 0.3333, 0.3418], ["H", 0.6667, 0.6667, 0.3418], ["H", 0.8333, 0.0, 0.3418], ["H", 0.6667, 0.1667, 0.3418], ["H", 0.8333, 0.5, 0.3418], ["H", 0.0, 0.8333, 0.3418], ["H", 0.0, 0.3333, 0.3418], ["Si", 0.0035, 0.5041, 0.999], ["Si", 0.1675, 0.8356, 0.0002], ["Si", 0.9981, 0.9979, 0.9996], ["Si", 0.171, 0.3337, 0.9994], ["Si", 0.3338, 0.661, 0.9998], ["Si", 0.3359, 0.1647, 0.9996], ["Si", 0.5006, 0.499, 0.0001], ["Si", 0.6679, 0.8316, 0.0014], ["Si", 0.5025, 0.9964, 0.0022], ["Si", 0.6689, 0.3287, 0.9984], ["Si", 0.8283, 0.6618, 0.9987], ["Si", 0.8354, 0.165, 0.0011], ["C", 0.1701, 0.6678, 0.0134], ["C", 0.3369, 0.0005, 0.0141], ["C", 0.1685, 0.1653, 0.0131], ["C", 0.3347, 0.4977, 0.0141], ["C", 0.4995, 0.8285, 0.0141], ["C", 0.5028, 0.3325, 0.0125], ["C", 0.6662, 0.6652, 0.0137], ["C", 0.8333, 0.9984, 0.0146], ["C", 0.6684, 0.1651, 0.0143], ["C", 0.8333, 0.4978, 0.0127], ["C", 0.9966, 0.8296, 0.0129], ["C", 0.0029, 0.3342, 0.0124], ["Si", 0.1673, 0.6668, 0.0547], ["Si", 0.334, 0.0003, 0.0552], ["Si", 0.1671, 0.1665, 0.0546], ["Si", 0.3333, 0.4994, 0.0551], ["Si", 0.4994, 0.832, 0.0553], ["Si", 0.5006, 0.3331, 0.0545], ["Si", 0.6668, 0.6665, 0.0551], ["Si", 0.8333, 0.9995, 0.0554], ["Si", 0.667, 0.1669, 0.0553], ["Si", 0.8332, 0.4996, 0.0544], ["Si", 0.9987, 0.832, 0.0545], ["Si", 0.0006, 0.3336, 0.0545], ["C", 0.1667, 0.5, 0.0687], ["C", 0.3333, 0.8333, 0.0687], ["C", 0.1667, 1.0, 0.0687], ["C", 0.3333, 0.3333, 0.0687], ["C", 0.5, 0.6667, 0.0687], ["C", 0.5, 0.1667, 0.0687], ["C", 0.6667, 0.5, 0.0687], ["C", 0.8333, 0.8333, 0.0687], ["C", 0.6667, 1.0, 0.0687], ["C", 0.8333, 0.3333, 0.0687], ["C", 0.0, 0.6667, 0.0687], ["C", 0.0, 0.1667, 0.0687], ["Si", 0.1667, 0.5, 0.1101], ["Si", 0.3333, 0.8333, 0.1101], ["Si", 0.1667, 1.0, 0.1101], ["Si", 0.3333, 0.3333, 0.1101], ["Si", 0.5, 0.6667, 0.1101], ["Si", 0.5, 0.1667, 0.1101], ["Si", 0.6667, 0.5, 0.1101], ["Si", 0.8333, 0.8333, 0.1101], ["Si", 0.6667, 1.0, 0.1101], ["Si", 0.8333, 0.3333, 0.1101], ["Si", 0.0, 0.6667, 0.1101], ["Si", 0.0, 0.1667, 0.1101], ["C", 0.1667, 0.6667, 0.1239], ["C", 0.3333, 0.0, 0.1239], ["C", 0.1667, 0.1667, 0.1239], ["C", 0.3333, 0.5, 0.1239], ["C", 0.5, 0.8333, 0.1239], ["C", 0.5, 0.3333, 0.1239], ["C", 0.6667, 0.6667, 0.1239], ["C", 0.8333, 0.0, 0.1239], ["C", 0.6667, 0.1667, 0.1239], ["C", 0.8333, 0.5, 0.1239], ["C", 0.0, 0.8333, 0.1239], ["C", 0.0, 0.3333, 0.1239], ["Si", 0.1667, 0.6667, 0.1652], ["Si", 0.3333, 0.0, 0.1652], ["Si", 0.1667, 0.1667, 0.1652], ["Si", 0.3333, 0.5, 0.1652], ["Si", 0.5, 0.8333, 0.1652], ["Si", 0.5, 0.3333, 0.1652], ["Si", 0.6667, 0.6667, 0.1652], ["Si", 0.8333, 0.0, 0.1652], ["Si", 0.6667, 0.1667, 0.1652], ["Si", 0.8333, 0.5, 0.1652], ["Si", 0.0, 0.8333, 0.1652], ["Si", 0.0, 0.3333, 0.1652], ["C", 1.0, 0.5, 0.1788], ["C", 0.1667, 0.8333, 0.1788], ["C", 0.0, 0.0, 0.1788], ["C", 0.1667, 0.3333, 0.1788], ["C", 0.3333, 0.6667, 0.1788], ["C", 0.3333, 0.1667, 0.1788], ["C", 0.5, 0.5, 0.1788], ["C", 0.6667, 0.8333, 0.1788], ["C", 0.5, 1.0, 0.1788], ["C", 0.6667, 0.3333, 0.1788], ["C", 0.8333, 0.6667, 0.1788], ["C", 0.8333, 0.1667, 0.1788], ["Si", 1.0, 0.5, 0.2202], ["Si", 0.1667, 0.8333, 0.2202], ["Si", 0.0, 0.0, 0.2202], ["Si", 0.1667, 0.3333, 0.2202], ["Si", 0.3333, 0.6667, 0.2202], ["Si", 0.3333, 0.1667, 0.2202], ["Si", 0.5, 0.5, 0.2202], ["Si", 0.6667, 0.8333, 0.2202], ["Si", 0.5, 1.0, 0.2202], ["Si", 0.6667, 0.3333, 0.2202], ["Si", 0.8333, 0.6667, 0.2202], ["Si", 0.8333, 0.1667, 0.2202], ["C", 0.1667, 0.6667, 0.234], ["C", 0.3333, 0.0, 0.234], ["C", 0.1667, 0.1667, 0.234], ["C", 0.3333, 0.5, 0.234], ["C", 0.5, 0.8333, 0.234], ["C", 0.5, 0.3333, 0.234], ["C", 0.6667, 0.6667, 0.234], ["C", 0.8333, 0.0, 0.234], ["C", 0.6667, 0.1667, 0.234], ["C", 0.8333, 0.5, 0.234], ["C", 0.0, 0.8333, 0.234], ["C", 0.0, 0.3333, 0.234], ["H", 0.1667, 0.6667, 0.2574], ["H", 0.3333, 0.0, 0.2574], ["H", 0.1667, 0.1667, 0.2574], ["H", 0.3333, 0.5, 0.2574], ["H", 0.5, 0.8333, 0.2574], ["H", 0.5, 0.3333, 0.2574], ["H", 0.6667, 0.6667, 0.2574], ["H", 0.8333, 0.0, 0.2574], ["H", 0.6667, 0.1667, 0.2574], ["H", 0.8333, 0.5, 0.2574], ["H", 0.0, 0.8333, 0.2574], ["H", 0.0, 0.3333, 0.2574], ["O", 0.1993, 0.5288, 0.9152], ["O", 0.5875, 0.6282, 0.8523], ["O", 0.8221, 0.1721, 0.6361], ["Ho", 0.4875, 0.1353, 0.933], ["O", 0.9898, 0.3156, 0.7793], ["O", 0.5638, 0.4339, 0.7962], ["O", 0.6697, 0.312, 0.9625], ["Ho", 0.1629, 0.5229, 0.665], ["O", 0.9725, 0.4723, 0.6349], ["O", 0.866, 0.9807, 0.8536], ["O", 0.7947, 0.7853, 0.9141], ["O", 0.7453, 0.466, 0.7463], ["Ho", 0.8004, 0.085, 0.7739], ["O", 0.6669, 0.0416, 0.9143], ["O", 0.178, 0.8538, 0.9655], ["O", 0.0465, 0.5508, 0.7397], ["O", 0.8539, 0.7197, 0.6384], ["O", 0.3294, 0.668, 0.636], ["O", 0.5366, 0.5691, 0.746], ["Ho", 0.3414, 0.8541, 0.8004], ["O", 0.9938, 0.0072, 0.9647], ["Ho", 0.8493, 0.4589, 0.9309], ["Ge", 0.4393, 0.6502, 0.8449], ["O", 0.6694, 0.8502, 0.6351], ["O", 0.4336, 0.2518, 0.6832], ["Ho", 0.9146, 0.5932, 0.7074], ["Ge", 0.5731, 0.7376, 0.7605], ["O", 0.3552, 0.9224, 0.9114], ["O", 0.2332, 0.2729, 0.7914], ["Ge", 0.0996, 0.4404, 0.8823], ["Ge", 0.5714, 0.4299, 0.757], ["O", 0.8331, 0.9233, 0.6837], ["Ho", 0.4046, 0.9933, 0.8674], ["O", 0.4998, 0.6137, 0.917], ["Ge", 0.9418, 0.8869, 0.6578], ["O", 0.0111, 0.5217, 0.9637], ["Ho", 0.6315, 0.9683, 0.6673], ["O", 0.3808, 0.5462, 0.81], ["Ge", 0.6795, 0.9955, 0.9496], ["O", 0.6881, 0.874, 0.7337], ["O", 0.9142, 0.7798, 0.7267], ["Ho", 0.1001, 0.0891, 0.8495], ["Ho", 0.1356, 0.4245, 0.8163], ["O", 0.5193, 0.99, 0.9656], ["Ho", 0.211, 0.2173, 0.6673], ["O", 0.6399, 0.1178, 0.8514], ["Ho", 0.2936, 0.9448, 0.6647], ["O", 0.2034, 0.8516, 0.8411], ["O", 0.7745, 0.1852, 0.7364], ["Ho", 0.0099, 0.3315, 0.7287], ["O", 0.244, 0.9086, 0.7623], ["O", 0.8256, 0.151, 0.9649], ["O", 0.7507, 0.3058, 0.8037], ["Ge", 0.6012, 0.1516, 0.8153], ["O", 0.1675, 0.3429, 0.6353], ["O", 0.9237, 0.3403, 0.9005], ["O", 0.1922, 0.3426, 0.9632], ["Ho", 0.2664, 0.7714, 0.7313], ["Ge", 0.0446, 0.6817, 0.8376], ["Ge", 0.9523, 0.8005, 0.8987], ["O", 0.6786, 0.1876, 0.6788], ["O", 0.4131, 0.7452, 0.7611], ["Ge", 0.3303, 0.4961, 0.9383], ["O", 0.1735, 0.3645, 0.6958], ["O", 0.9804, 0.0674, 0.7422], ["O", 0.666, 0.4862, 0.9146], ["O", 0.2809, 0.5158, 0.8622], ["Ho", 0.8062, 0.7851, 0.8271], ["O", 0.4986, 0.5099, 0.9638], ["Ho", 0.4771, 0.4156, 0.8846], ["O", 0.4868, 0.9894, 0.6358], ["Ho", 0.5755, 0.1741, 0.7201], ["O", 0.715, 0.4874, 0.6833], ["O", 0.135, 0.6237, 0.8047], ["O", 0.0056, 0.0311, 0.6331], ["Ho", 0.1611, 0.1346, 0.9363], ["Ge", 0.5684, 0.387, 0.6614], ["O", 0.9056, 0.6485, 0.8117], ["O", 0.6949, 0.8167, 0.7893], ["O", 0.3404, 0.1601, 0.9632], ["Ge", 0.3932, 0.3802, 0.8109], ["O", 0.0481, 0.2757, 0.8583], ["Ge", 0.8628, 0.9063, 0.7222], ["O", 0.0046, 0.6826, 0.9141], ["O", 0.0379, 0.5273, 0.8556], ["O", 0.3167, 0.1452, 0.6342], ["O", 0.4453, 0.8133, 0.8412], ["O", 0.2964, 0.3422, 0.9143], ["Ho", 0.1617, 0.0589, 0.7709], ["O", 0.1575, 0.7121, 0.6891], ["O", 0.3459, 0.2973, 0.8449], ["O", 0.796, 0.6387, 0.9629], ["Ho", 0.8117, 0.1257, 0.876], ["O", 0.6715, 0.3373, 0.635], ["O", 0.4144, 0.0844, 0.8188], ["Ho", 0.9078, 0.4917, 0.7807], ["O", 0.5852, 0.0179, 0.7896], ["O", 0.4441, 0.9502, 0.7021], ["Ge", 0.8192, 0.3185, 0.6565], ["O", 0.1034, 0.9728, 0.6794], ["O", 0.9336, 0.7427, 0.8618], ["Ge", 0.6617, 0.6284, 0.9353], ["O", 0.3328, 0.6458, 0.9633], ["O", 0.9366, 0.4033, 0.6872], ["O", 0.6678, 0.8367, 0.9643], ["O", 0.0831, 0.9908, 0.8961], ["O", 0.1475, 0.8194, 0.6329], ["O", 0.45, 0.2521, 0.747], ["Ho", 0.2117, 0.7309, 0.9346], ["O", 0.0297, 0.9779, 0.8081], ["O", 0.4571, 0.1986, 0.8908], ["O", 0.5009, 0.4725, 0.6378]]}, "definitions": "The barrier for holes is the channel's valence edge less the insulator's, and that for electrons is the insulator's conduction edge less the channel's. By our own rule, the glass's valence edge passes over one filled level for every 20 anions, which in oxides usually puts it 0.2 to 0.7 eV under the highest, and with nitrogen can put it further. Its conduction edge passes over up to as many empty levels that are spread over fewer than ten atoms.", "run_times": ["r²SCAN and HSE06 on the channel's crystal in our DFT code (8 atoms): 8 s on 16 vCPUs (Intel Xeon).", "melt, quench and vibrations of the glass with PET-MAD, 6 runs (108 atoms): 1,065 to 2,475 s each on 4 vCPUs (AMD EPYC, Intel Xeon).", "r²SCAN relaxation of the glass in our DFT code, 6 runs (108 atoms): 215 to 814 s each on 16 vCPUs (Intel Xeon).", "levels of the glass in our DFT code, once with HSE06 and twice with dielectric-dependent PBE0, 6 runs (108 atoms): 336 to 1,143 s each on 16 vCPUs (AMD EPYC, Intel Xeon).", "melt and quench of the insulator on the channel with PET-MAD, 10 runs (280 atoms): 883 to 1,682 s each on 16 vCPUs (AMD EPYC, Intel Xeon).", "r²SCAN relaxation of the stack in our DFT code, 10 runs (376 atoms): 383 to 910 s each on 16 vCPUs (Intel Xeon)."]}